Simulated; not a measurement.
{"fragment": "Si(CH3)3(OH)", "formula": "SiC3H10O", "face": "Ru(0001)", "about": "Part of a network of reactions for the thermal atomic layer deposition of Ru on itself. The slab was cut from the crystal at rev-vdW-DF2's lattice (a = 2.711, c = 4.276 Å), and is 6.4 Å thick, with its lowest 50% of atoms held. In rev-vdW-DF2's tests of this slab with Cl, CO and an adatom, a finer k-mesh than the energies' moved an energy of adsorption by up to 0.01 eV (0.5%), a wider cell (where the site was the same) by 0.01 eV (0.6%), and more held layers by 0.07 eV (3.3%), where the percentages are of those energies' mean size.", "method": "Plane-wave PAW DFT. rev-vdW-DF2 made the structures and vibrations, from starts that learned potentials proposed, and r²SCAN+rVV10, optB88-vdW and RPBE are single points on those structures. optB88-vdW is close kin to rev-vdW-DF2, so their agreement shows little, and RPBE has no dispersion, so it binds large fragments too weakly. A star marks what is adsorbed. Each fragment is alone in its cell on a clean face, where a film that grows is crowded and rough. Energies are electronic, with no zero-point energy unless they say so. The slab is Ru64, with its lowest 32 atoms held, in a cell of 1.02 nm² by 25 Å, with a dipole correction. Its k-mesh is 2×2 shifted for structures and 3×3 shifted for energies, which are extrapolated from a Gaussian smearing of 0.2 eV. Each energy had a search for lower electronic states. rev-vdW-DF2's also tested for a magnet, and the other methods have spin only where it found one. Free molecules and solids were relaxed in rev-vdW-DF2 too, in cells and meshes of their own, and each method has one cutoff for them and the slab. Atoms count as bonded within 1.22 times the sum of their covalent radii plus 0.1 Å, and hollows of different stacking aren't told apart. Wavenumbers are with the slab held still, so by the reduced mass the stretch of a bond to one of its atoms is too low, by up to about half where that atom is much the lighter.", "search": "The learned potential PET-MAD relaxed 112 starts, which were made by bringing the free molecule down onto the face, so a form that lies behind a barrier isn't among them. It then tried 96 changes to the lowest. Another learned potential relaxed 144 more starts. DFT relaxed 5 of the proposed structures.", "known_errors": ["Against 9 binding energies of H, O and small molecules on Ru, Rh and Ir, derived from measurements, the mean absolute error was 0.33 eV (29% of the mean size) in rev-vdW-DF2, 0.49 (43%) in r²SCAN+rVV10, 0.33 (29%) in optB88-vdW and 0.29 (25%) in RPBE. In rev-vdW-DF2, all of them were too strong. RPBE's error is mostly that of NH₃ and two alkanes, which it binds too weakly or not at all. In rev-vdW-DF2, 7 differences between them of over 0.2 eV (0.61 on average) were 25% off, and 100% had the right sign. So rev-vdW-DF2 missed our pass mark (0.2 eV and 25%, with differences under 50% off and 85% right in sign). Trends between faces are barely tested. No measured case had a halogen, a precursor or a large ligand, or was on Mo or a compound.", "A random 75 early fragments were searched again, about three times as hard and from another seed. In rev-vdW-DF2 that found a state over 0.1 eV lower (3% of a mean formation energy) in 6 of them, by at most 0.8 eV. The larger ones among them had had about 50 to 65 starts on PET-MAD, where later ones have 112."], "adsorption_energy_eV": {"reaction": "Si(CH3)3(OH)(g) → Si(CH3)3(OH)*", "rev-vdW-DF2": -0.9, "r²SCAN+rVV10": -1.1, "optB88-vdW": -0.98, "RPBE": 0.08, "range": "1.18 eV, 154% of their mean size (0.20 eV without RPBE)", "signs": "differ, but only by RPBE's"}, "formation_energy_eV": {"reaction": "3 CH4(g) + SiH4(g) + H2O(g) → Si(CH3)3(OH)* + 4 H2(g)", "rev-vdW-DF2": -1.05, "r²SCAN+rVV10": -1.27, "optB88-vdW": -1.19, "RPBE": 0.4, "range": "1.67 eV, 171% of their mean size (0.22 eV without RPBE)", "signs": "differ, but only by RPBE's"}, "desorption": {"about": "Whole, by detailed balance with an ideal gas, assuming that every collision sticks with no barrier, on 15 sites a nm². It may react sooner. The adsorbate's atoms vibrate harmonically on a rigid slab, with imaginary modes and those under 50 cm⁻¹ raised to that, which understates the entropy of what is loosely bound.", "°C": [200, 300, 400], "rev-vdW-DF2_zero_point_change_on_adsorbing_eV": 0.0, "free_energy_of_adsorption_at_10_Pa_eV": {"rev-vdW-DF2": [0.34, 0.58, 0.83], "r²SCAN+rVV10": [0.13, 0.38, 0.62], "optB88-vdW": [0.25, 0.5, 0.74]}, "log10_rate_constant_per_s": {"rev-vdW-DF2": [7.5, 9.0, 10.1], "r²SCAN+rVV10": [5.3, 7.2, 8.5], "optB88-vdW": [6.6, 8.3, 9.4], "range": [2.2, 1.8, 1.6]}, "unbound_at_this_structure_or_too_weakly_bound_for_a_rate_in": ["RPBE"]}, "in_rev-vdW-DF2": {"bonded": "O to 1 Ru", "bonds_to_the_slab_Å": {"O14–Ru(s)": [2.23]}, "own_bonds_Å": {"C1–Si5": 1.86, "Si5–C6": 1.86, "Si5–C10": 1.87, "Si5–O14": 1.72}, "bader_charge_e": 0.01, "bader_charges_e": {"C1": -0.75, "Si5": 2.9, "C6": -0.75, "C10": -0.72, "O14": -1.36}, "work_function_eV": {"clean": 5.3, "with_it": 4.2}, "d_band_centre_of_the_bonded_atoms_when_clean_eV": -1.46, "largest_move_of_a_slab_atom_Å": 0.04, "wavenumbers_cm-1": "21 32 36 70 80 107 135 151 166 174 193 202 236 261 335 597 657 674 678 714 737 739 825 832 840 960 1241 1243 1250 1379 1386 1388 1396 1412 1414 2891 2897 2939 2971 2973 3008 3011 3012 3017 3559", "structure_Å": "C1 0.00 0.00 3.59; H2 -0.51 -0.37 4.49; H3 0.98 -0.50 3.52; H4 -0.60 -0.32 2.72; Si5 0.17 1.85 3.65; C6 -1.49 2.70 3.63; H7 -2.10 2.37 2.76; H8 -2.06 2.47 4.54; H9 -1.39 3.80 3.56; C10 1.22 2.42 5.09; H11 2.21 1.95 5.07; H12 0.74 2.16 6.05; H13 1.36 3.52 5.08; O14 1.06 2.32 2.26; H15 1.77 2.98 2.39; Ru(s) 0.87 2.24 0.04"}, "run_times": ["a search for a fragment's poses with the learned potential PET-MAD (79 atoms): 775 s on 16 vCPUs (AMD EPYC).", "relaxations with a learned potential, and not DFT (79 atoms): 25 s on one shared H100.", "rev-vdW-DF2 relaxation of a slab, 6 runs (64 to 79 atoms): 29 to 674 s each on 16 vCPUs (AMD EPYC, Intel Xeon).", "rev-vdW-DF2 single point on a slab, with a search for lower electronic states, 3 runs (64 to 79 atoms): 18 to 319 s each on 16 vCPUs (AMD EPYC).", "r²SCAN+rVV10 single point on a slab, with a search for lower electronic states, 2 runs (64 to 79 atoms): 115 to 370 s each on 16 vCPUs (AMD EPYC, Intel Xeon).", "optB88-vdW single point on a slab, with a search for lower electronic states, 2 runs (64 to 79 atoms): 35 to 54 s each on 16 vCPUs (AMD EPYC).", "RPBE single point on a slab, with a search for lower electronic states, 2 runs (64 to 79 atoms): 31 to 45 s each on 16 vCPUs (AMD EPYC).", "rev-vdW-DF2 force constants of an adsorbate by finite differences in the DFT code, 3 runs (79 atoms): 818 to 1,674 s each on 16 vCPUs (Intel Xeon)."]}